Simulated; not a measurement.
{"formula": "Ba3SrCa4", "space_group": "Pmn2_1", "property": "plasma frequency and Fermi velocity", "method": {"name": "r²SCAN", "program": "The DFT code and BoltzTraP2 26.3.1", "known_error": "In our tests on 28 metals, its plasma frequencies missed the measured ones by 13% in the median and were mostly too high, most of all in the magnets Fe and FeSn, at 1.7 and 2.6 times the measured."}, "notes": ["BoltzTraP2 interpolated the bands from 830 irreducible k-points. The sums over the Fermi surface are at 300 K, without spin–orbit coupling. The plasma frequency is Drude's, unscreened. All electrons are taken to have one mean free path λ, which isn't calculated. Correlations that make electrons heavier are left out.", "These are the figures of the magnetic order that is given, and can change much with that order."], "caution": "The crystal's structure or ground state is in some doubt; see the notes after the results.", "structure": {"cell": {"a": 13.59, "b": 8.51, "c": 7.286}, "sites": [["Ba", "2a", 0, 0.131, 0], ["Ba", "4b", 0.2445, 0.1334, 0.3522], ["Sr", "2a", 0, 0.6188, 0.0194], ["Ca", "2a", 0, 0.3882, 0.5243], ["Ca", "2a", 0, 0.8623, 0.505], ["Ca", "4b", 0.244, 0.6179, 0.3496]], "relaxed_in": "r²SCAN", "starting_structure": "a calculated one from the Alexandria database"}, "values": {"plasma_frequency_eV": 0.99, "rms_fermi_velocity_1e5_m_per_s": 2.37, "resistivity_times_mean_free_path_1e-16_ohm_m2": 134, "lowest_plasma_frequency_eV": 0.7, "highest_plasma_frequency_eV": 1.35, "resistivity_times_mean_free_path_along_best_axis_1e-16_ohm_m2": 80.2, "resistivity_times_mean_free_path_along_worst_axis_1e-16_ohm_m2": 226}, "ground_state": {"method": "r²SCAN", "program": "dft", "energy_above_hull_meV_per_atom": 0, "magnetic_order": "ferromagnetic", "kind_of_order_is_decided_in_this_method": false}, "notes_on_the_results": {"notes": ["The plasma frequency is 1.35 eV along a, 0.80 along b and 0.70 along c, with a root mean square of 0.99.", "The resistivity times λ is 80.2 × 10⁻¹⁶ Ω m² along a, 181 along b and 226 along c, with a harmonic mean of 134.", "The mean plasma frequency is 0.97 eV for the majority spin and 0.21 eV for the minority spin, which add in squares. In these sums the two spins have 0.29 and 0.06 states per eV and atom, with root-mean-square velocities of 2.54 and 1.20 × 10⁵ m/s. With one relaxation time, the current's spin polarisation is 91%, in favour of the majority spin.", "The remaining notes are on the crystal's structure and ground state.", "DFT often gives a metal weak moments that the real one lacks, so this one's may not be real."]}, "run_times": {"this_property": ["r²SCAN single point with band energies, 10 runs (16 atoms, 108 k-points, spin-polarised): from 2.0 min (bands at 27 k-points) to 5.4 min (bands at 320 k-points) on 16 vCPUs (AMD EPYC), summing to 40 min.", "BoltzTraP2, band interpolation and Boltzmann transport, 5 runs (16 atoms): from 3 s (24 bands, 27 irreducible k-points) to 10 s (25 bands, 830 irreducible k-points) on 4 vCPUs (AMD EPYC), summing to 24 s.", "Together these used 11 vCPU-hours."]}}